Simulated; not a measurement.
{"formula": "Ca3Cu4Ga4", "space_group": "I-43m", "property": "plasma frequency and Fermi velocity", "method": {"name": "r²SCAN", "program": "The DFT code and BoltzTraP2 26.3.1", "known_error": "In our tests on 28 metals, its plasma frequencies missed the measured ones by 13% in the median and were mostly too high, most of all in the magnets Fe and FeSn, at 1.7 and 2.6 times the measured."}, "notes": ["BoltzTraP2 interpolated the bands from 104 irreducible k-points. The sums over the Fermi surface are at 300 K, without spin–orbit coupling. The plasma frequency is Drude's, unscreened. All electrons are taken to have one mean free path λ, which isn't calculated. Correlations that make electrons heavier are left out."], "structure": {"cell": {"a": 7.473}, "sites": [["Ca", "6b", 0, 0.5, 0.5], ["Cu", "8c", 0.1225, 0.1225, 0.1225], ["Ga", "8c", 0.3023, 0.3023, 0.3023]], "relaxed_in": "r²SCAN", "starting_structure": "a calculated one from the Alexandria database"}, "values": {"plasma_frequency_eV": 3.92, "rms_fermi_velocity_1e5_m_per_s": 4.84, "resistivity_times_mean_free_path_1e-16_ohm_m2": 16.9}, "ground_state": {"method": "r²SCAN", "program": "dft", "energy_above_hull_meV_per_atom": 30, "magnetic_order": "none"}, "notes_on_the_results": {"notes": ["On their own k-mesh, these sums have 0.48 states per eV and atom at the Fermi level."]}, "run_times": {"this_property": ["r²SCAN single point with band energies, 2 runs (11 atoms, 6×6×6 k-mesh): 37 s (bands at 20 k-points) and 47 s (bands at 47 k-points) on 4 vCPUs (Intel Xeon).", "r²SCAN single point with band energies, 3 runs (11 atoms, 6×6×6 k-mesh): from 13 s (bands at 104 k-points) to 36 s (bands at 320 k-points) on 16 vCPUs (AMD EPYC), summing to 84 s.", "BoltzTraP2, band interpolation and Boltzmann transport, 3 runs (11 atoms): from 5 s (4 bands, 20 irreducible k-points) to 7 s (5 bands, 104 irreducible k-points) on 4 vCPUs (Intel Xeon), summing to 17 s.", "Together these used 29 vCPU-minutes."]}}